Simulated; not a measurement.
{"material": "WP₂ on AlGaN₂(0001)", "family": "contacts to nitride semiconductors", "design": {"semiconductor": "AlGaN2", "face": "(0001)", "contact": "WP2"}, "name": "WP₂ on AlGaN₂(0001)", "semiconductor": "AlGaN2", "semiconductor_face": "(0001)", "contact": "WP2", "contact_structure": "relaxed from COD 1537273", "contact_space_group": "Cmc2_1", "spin": "none, so any magnetic order is left out", "terminating_element": null, "segregated_element": null, "method": "Periodic cells of alternating semiconductor and contact, each with two interfaces and its own orientation of the contact, which takes the strain. The learned potential PET-MAD chose each cell's endings and arrangement. Our DFT code then relaxed all but the semiconductor's middle in r²SCAN (PAW, 480 eV). A barrier joins r²SCAN's Fermi level to the bulk's HSE06 band edges through the electrostatic potential in that middle, with spin–orbit coupling in the valence edge. It is the named face's, and the interface energy is the mean of that face's and the opposite one's. The interface energy is against the bulk semiconductor and the strained contact, whose strain energy is the learned potential's, at the chemical potentials given, which are in the middle of any range that is left free, and against the pure element for any added atoms. That with no reservoir has each cell at the potentials that favour it least, of those that the two crystals allow with the difference between the two mixed elements held as given. A relaxation has settled once its forces are under 0.12 eV/Å and the next step promises under 0.03 eV, or once they are under 0.35 eV/Å and two steps have gained under 0.03 eV.", "check_against_measurements": {"summary": "This method failed its comparison with measurements on such contacts. Against published electron barriers of 13 contacts on GaN and AlN, it was 1.16 eV off (root mean square), though studies of n-type and p-type layers differ by more than that among themselves. Within one study, the difference between two contacts was 1.00 eV off, which is worse than the 0.42 eV of predicting none. AlGaN₂, BN, most compounds and interface energies are unchecked. That comparison came before the search was made to favour stoichiometric faces, and a rerun of most of its cases was still worse than predicting none. The calculated gaps of GaN and AlN are 3.15 and 5.61 eV, against a measured 3.43 (Liu et al., MRS Proceedings) and 6.02 (Physical Review B 82, 075208, 2010). So these values are this method's, and aren't known to be a real contact's.", "properties": {}}, "notes": ["with one cell, the barrier is that of the arrangement found, and another search could give a different one", "across this face the ordered alloy is a stack of pure planes, and each face is tried with only three of its four endings, so which parent compound's layer the contact meets, and a surplus of up to a plane, needn't be a preference", "on this polar face the barrier is rough, as the potential's slope in the semiconductor's middle is followed in a straight line to the face", "every interface is clean and at 0 K; the search lets the outer 3 to 4 Å of each crystal mix, which for a reactive metal can take up most or all of the contact, as that may be only 11 Å thick", "the search is short and can miss the lowest arrangement, and the barriers have no image lowering or band bending", "the k-mesh is shifted to leave out the zone's centre, so states at a band's very edge aren't sampled; a negative barrier means that the Fermi level lies in the band, and its size is rough", "VASP supplied the band edges' small steps from the k-mesh to the true extrema, and the spin–orbit shift", "the two mixed elements' chemical potentials differ as the energies of formation of AlN and GaN do, or as nearly as the contact allows", "in choosing the cells, any more or less N than a stoichiometric face has was priced at whichever end of the semiconductor's range of chemical potentials favours it least", "AlGaN₂ is an ordered crystal, which stands for the alloy with equal parts", "the search could add or remove outer atoms, so the element that meets the contact needn't be the one that usually ends this face"], "electron_barrier_eV": 1.58, "hole_barrier_eV": 2.6, "hse06_band_gap_eV": 4.18, "interface_energy_J_per_m2": 2.06, "interface_energy_with_no_reservoir_J_per_m2": 2.2, "values_are": "means over the cells", "cells_without_a_result": 0, "barrier_standard_error_eV": 0.27, "barrier_standard_error_is": "from the 0.27 eV by which such a contact's cells usually scatter", "chemical_potentials_against_the_elements_eV": {"Al": -2.6, "Ga": -0.65, "N": -0.65, "W": -0.61, "P": -0.3}, "cells": [{"contact_face": "(001)", "contact_strains_percent": [-1.2, -2.5], "area_angstrom2": 68.5, "formula": "Al32Ga40N72P52W24", "electron_barrier_eV": 1.58, "hole_barrier_eV": 2.6, "interface_energy_J_per_m2": 2.06, "rough_electron_barrier_at_the_opposite_face_eV": 0.52, "k_mesh": [4, 4, 1], "largest_force_eV_per_angstrom": 0.062, "relaxation_settled": true, "thickest_mixed_layer_angstrom": 0.0, "contact_atoms": 76, "contact_atoms_over_3.6_angstrom_from_the_semiconductors": 56, "structure_from_the_learned_potential": {"lattice_angstrom": [[6.291, 0.0, 0.0], [0.0, 10.896, 0.0], [-1.572, -1.183, 39.517]], "species": ["P", "P", "P", "P", "P", "P", "P", "P", "W", "W", "W", "W", "P", "P", "P", "P", "N", "N", "N", "N", "N", "N", "N", "N", "Ga", "Ga", "Ga", "Ga", "Ga", "Ga", "Ga", "Ga", "N", "N", "N", "N", "N", "N", "N", "N", "Al", "Al", "Al", "Al", "Al", "Al", "Al", "Al", "N", "N", "N", "N", "N", "N", "N", "N", "Ga", "Ga", "Ga", "Ga", "Ga", "Ga", "Ga", "Ga", "N", "N", "N", "N", "N", "N", "N", "N", "Al", "Al", "Al", "Al", "Al", "Al", "Al", "Al", "N", "N", "N", "N", "N", "N", "N", "N", "Ga", "Ga", "Ga", "Ga", "Ga", "Ga", "Ga", "Ga", "N", "N", "N", "N", "N", "N", "N", "N", "Al", "Al", "Al", "Al", "Al", "Al", "Al", "Al", "N", "N", "N", "N", "N", "N", "N", "N", "Ga", "Ga", "Ga", "Ga", "Ga", "Ga", "Ga", "Ga", "N", "N", "N", "N", "N", "N", "N", "N", "Al", "Al", "Al", "Al", "Al", "Al", "Al", "Al", "N", "N", "N", "N", "N", "N", "N", "N", "Ga", "Ga", "Ga", "Ga", "Ga", "Ga", "Ga", "Ga", "P", "P", "P", "P", "P", "P", "P", "P", "W", "W", "W", "W", "P", "P", "P", "P", "P", "P", "P", "P", "W", "W", "W", "W", "P", "P", "P", "P", "P", "P", "P", "P", "W", "W", "W", "W", "P", "P", "P", "P", "P", "P", "P", "P", "W", "W", "W", "W", "P", "P", "P", "P", "P", "P", "P", "P", "W", "W", "W", "W"], "cartesian_positions_angstrom": [[5.799, 4.186, -14.519], [2.653, 4.186, -14.519], [3.642, 9.634, -14.517], [0.497, 9.634, -14.517], [6.075, 1.359, -13.292], [2.93, 1.359, -13.292], [0.217, 6.805, -13.291], [3.362, 6.805, -13.291], [5.017, 8.658, -12.837], [1.872, 8.658, -12.837], [4.426, 3.209, -12.837], [1.28, 3.209, -12.837], [0.11, 10.442, -12.117], [3.256, 10.442, -12.117], [3.035, 4.992, -12.117], [6.18, 4.992, -12.117], [4.794, 8.212, -10.638], [1.648, 8.212, -10.638], [1.497, 2.765, -10.639], [4.643, 2.765, -10.639], [3.179, 10.87, -10.461], [0.034, 10.87, -10.461], [3.11, 5.421, -10.461], [6.256, 5.421, -10.461], [3.206, 7.322, -9.955], [6.231, 1.875, -9.956], [0.06, 7.322, -9.955], [3.085, 1.875, -9.956], [1.612, 9.924, -9.762], [4.758, 9.924, -9.762], [1.532, 4.475, -9.761], [4.677, 4.475, -9.761], [3.167, 7.265, -7.965], [6.27, 1.817, -7.965], [3.124, 1.817, -7.965], [0.021, 7.265, -7.965], [1.58, 9.987, -7.865], [4.725, 9.987, -7.865], [4.711, 4.539, -7.864], [1.565, 4.539, -7.864], [4.701, 2.705, -7.315], [1.589, 8.153, -7.315], [4.734, 8.153, -7.315], [1.556, 2.705, -7.315], [3.148, 0.019, -7.3], [6.294, 0.019, -7.3], [3.141, 5.467, -7.299], [6.287, 5.467, -7.299], [0.002, 0.006, -5.431], [3.147, 0.006, -5.431], [1.566, 2.718, -5.44], [-0.004, 5.454, -5.431], [4.711, 2.718, -5.44], [3.141, 5.454, -5.431], [1.577, 8.166, -5.441], [4.722, 8.166, -5.441], [4.72, 9.987, -4.752], [1.575, 9.987, -4.752], [-0.005, 1.818, -4.744], [4.714, 4.539, -4.752], [3.14, 1.818, -4.744], [1.569, 4.539, -4.752], [0.004, 7.266, -4.744], [3.149, 7.266, -4.744], [4.718, 9.988, -2.798], [1.573, 9.988, -2.798], [0.0, 1.816, -2.798], [4.718, 4.54, -2.798], [3.145, 1.816, -2.798], [1.573, 4.54, -2.798], [0.0, 7.264, -2.798], [3.145, 7.264, -2.798], [0.0, 0.0, -2.226], [3.145, 0.0, -2.226], [1.573, 2.724, -2.226], [0.0, 5.448, -2.226], [4.718, 2.724, -2.226], [3.145, 5.448, -2.226], [1.573, 8.172, -2.226], [4.718, 8.172, -2.226], [0.0, 0.0, -0.334], [3.145, 0.0, -0.334], [1.573, 2.724, -0.334], [0.0, 5.448, -0.334], [4.718, 2.724, -0.334], [3.145, 5.448, -0.334], [1.573, 8.172, -0.334], [4.718, 8.172, -0.334], [4.718, 9.988, 0.334], [1.573, 9.988, 0.334], [0.0, 1.816, 0.334], [4.718, 4.54, 0.334], [3.145, 1.816, 0.334], [1.573, 4.54, 0.334], [0.0, 7.264, 0.334], [3.145, 7.264, 0.334], [4.718, 9.988, 2.3], [1.573, 9.988, 2.3], [0.0, 1.816, 2.3], [4.718, 4.54, 2.3], [3.145, 1.816, 2.3], [1.573, 4.54, 2.3], [0.0, 7.264, 2.3], [3.145, 7.264, 2.3], [0.0, 0.0, 2.872], [3.145, 0.0, 2.872], [1.573, 2.724, 2.872], [0.0, 5.448, 2.872], [4.718, 2.724, 2.872], [3.145, 5.448, 2.872], [1.573, 8.172, 2.872], [4.718, 8.172, 2.872], [-0.007, -0.0, 4.774], [3.138, 0.0, 4.774], [1.577, 2.726, 4.77], [0.005, 5.448, 4.774], [4.722, 2.727, 4.77], [3.151, 5.448, 4.774], [1.566, 8.175, 4.77], [4.712, 8.175, 4.77], [4.71, 9.989, 5.428], [1.565, 9.989, 5.428], [0.006, 1.818, 5.418], [4.725, 4.541, 5.428], [3.151, 1.818, 5.418], [1.58, 4.541, 5.427], [-0.007, 7.267, 5.418], [3.139, 7.267, 5.418], [3.128, 7.268, 7.387], [3.163, 1.819, 7.388], [6.274, 7.268, 7.387], [0.018, 1.819, 7.388], [4.741, 4.539, 7.413], [1.551, 9.987, 7.414], [4.697, 9.987, 7.414], [1.596, 4.539, 7.413], [0.026, 5.462, 7.949], [3.171, 5.462, 7.948], [3.121, 0.014, 7.951], [6.266, 0.014, 7.951], [4.74, 2.713, 7.952], [1.595, 2.713, 7.952], [1.551, 8.161, 7.953], [4.696, 8.161, 7.953], [4.779, 2.699, 9.862], [1.634, 2.699, 9.861], [4.655, 8.148, 9.863], [1.51, 8.148, 9.863], [0.074, 5.48, 9.865], [3.22, 5.48, 9.864], [3.071, 0.032, 9.867], [6.216, 0.032, 9.867], [4.795, 4.537, 10.452], [1.65, 4.537, 10.452], [1.496, 9.986, 10.459], [4.641, 9.986, 10.459], [3.222, 1.828, 10.59], [0.076, 1.828, 10.59], [3.067, 7.276, 10.589], [6.213, 7.276, 10.589], [5.504, 4.06, 12.665], [2.359, 4.06, 12.665], [0.801, 9.501, 12.672], [3.946, 9.501, 12.672], [3.882, 1.493, 13.048], [2.425, 6.94, 13.048], [0.737, 1.493, 13.048], [5.57, 6.94, 13.048], [3.958, 5.306, 13.999], [0.813, 5.306, 13.999], [5.494, 10.756, 14.0], [2.348, 10.756, 14.0], [5.541, 8.352, 14.782], [2.395, 8.352, 14.782], [3.912, 2.904, 14.782], [0.766, 2.904, 14.782], [3.914, 0.058, 15.879], [0.769, 0.058, 15.879], [5.534, 5.506, 15.879], [2.388, 5.506, 15.879], [3.964, 7.305, 16.439], [0.818, 7.305, 16.439], [5.487, 1.857, 16.44], [2.341, 1.857, 16.44], [3.941, 9.538, 17.478], [0.795, 9.538, 17.478], [5.51, 4.09, 17.478], [2.364, 4.09, 17.478], [3.932, 1.602, 18.361], [0.787, 1.602, 18.361], [5.519, 7.05, 18.361], [2.374, 7.05, 18.361], [3.94, 5.261, 18.985], [0.795, 5.261, 18.985], [5.51, 10.709, 18.986], [2.364, 10.709, 18.986], [3.951, 3.013, 19.989], [0.806, 3.013, 19.989], [5.5, 8.461, 19.989], [2.354, 8.461, 19.989], [3.946, 0.059, 20.906], [0.801, 0.059, 20.906], [5.505, 5.506, 20.906], [2.359, 5.506, 20.906], [3.918, 7.301, 21.503], [0.772, 7.301, 21.503], [5.533, 1.853, 21.503], [2.388, 1.853, 21.503], [3.953, 9.545, 22.541], [0.808, 9.545, 22.541], [5.495, 4.098, 22.541], [2.35, 4.098, 22.541], [3.993, 1.558, 23.431], [0.848, 1.558, 23.431], [5.458, 7.007, 23.431], [2.312, 7.007, 23.431], [3.947, 5.245, 24.028], [0.802, 5.245, 24.028], [5.502, 10.693, 24.031], [2.357, 10.693, 24.031]]}, "structure_relaxed_in_r2scan": {"lattice_angstrom": [[6.291, 0.0, 0.0], [0.0, 10.896, 0.0], [-1.567, -1.25, 39.501]], "species": ["P", "P", "P", "P", "P", "P", "P", "P", "W", "W", "W", "W", "P", "P", "P", "P", "N", "N", "N", "N", "N", "N", "N", "N", "Ga", "Ga", "Ga", "Ga", "Ga", "Ga", "Ga", "Ga", "N", "N", "N", "N", "N", "N", "N", "N", "Al", "Al", "Al", "Al", "Al", "Al", "Al", "Al", "N", "N", "N", "N", "N", "N", "N", "N", "Ga", "Ga", "Ga", "Ga", "Ga", "Ga", "Ga", "Ga", "N", "N", "N", "N", "N", "N", "N", "N", "Al", "Al", "Al", "Al", "Al", "Al", "Al", "Al", "N", "N", "N", "N", "N", "N", "N", "N", "Ga", "Ga", "Ga", "Ga", "Ga", "Ga", "Ga", "Ga", "N", "N", "N", "N", "N", "N", "N", "N", "Al", "Al", "Al", "Al", "Al", "Al", "Al", "Al", "N", "N", "N", "N", "N", "N", "N", "N", "Ga", "Ga", "Ga", "Ga", "Ga", "Ga", "Ga", "Ga", "N", "N", "N", "N", "N", "N", "N", "N", "Al", "Al", "Al", "Al", "Al", "Al", "Al", "Al", "N", "N", "N", "N", "N", "N", "N", "N", "Ga", "Ga", "Ga", "Ga", "Ga", "Ga", "Ga", "Ga", "P", "P", "P", "P", "P", "P", "P", "P", "W", "W", "W", "W", "P", "P", "P", "P", "P", "P", "P", "P", "W", "W", "W", "W", "P", "P", "P", "P", "P", "P", "P", "P", "W", "W", "W", "W", "P", "P", "P", "P", "P", "P", "P", "P", "W", "W", "W", "W", "P", "P", "P", "P", "P", "P", "P", "P", "W", "W", "W", "W"], "cartesian_positions_angstrom": [[5.719, 4.195, -14.553], [2.573, 4.195, -14.553], [3.717, 9.643, -14.553], [0.572, 9.643, -14.553], [6.039, 1.347, -13.349], [2.894, 1.347, -13.349], [0.25, 6.795, -13.349], [3.396, 6.795, -13.349], [5.099, 8.639, -12.882], [1.954, 8.639, -12.882], [4.337, 3.191, -12.882], [1.191, 3.191, -12.882], [0.08, 10.459, -12.147], [3.226, 10.459, -12.147], [3.064, 5.01, -12.147], [6.21, 5.01, -12.147], [4.78, 8.21, -10.588], [1.634, 8.21, -10.588], [1.511, 2.762, -10.587], [4.657, 2.762, -10.587], [3.162, 10.876, -10.457], [0.017, 10.876, -10.458], [3.128, 5.428, -10.457], [6.274, 5.428, -10.457], [3.196, 7.319, -9.957], [6.24, 1.871, -9.957], [0.051, 7.319, -9.957], [3.095, 1.871, -9.957], [1.597, 9.934, -9.778], [4.743, 9.934, -9.778], [1.548, 4.486, -9.778], [4.694, 4.486, -9.778], [3.164, 7.264, -7.941], [6.273, 1.816, -7.941], [3.127, 1.816, -7.941], [0.019, 7.264, -7.941], [1.575, 9.988, -7.857], [4.721, 9.988, -7.857], [4.716, 4.54, -7.857], [1.57, 4.54, -7.857], [4.704, 2.707, -7.325], [1.587, 8.156, -7.325], [4.733, 8.155, -7.325], [1.558, 2.707, -7.325], [3.146, 0.018, -7.307], [6.291, 0.018, -7.307], [3.146, 5.466, -7.307], [6.291, 5.466, -7.307], [0.002, 0.006, -5.421], [3.147, 0.006, -5.421], [1.567, 2.72, -5.431], [-0.002, 5.454, -5.421], [4.712, 2.72, -5.431], [3.144, 5.454, -5.421], [1.579, 8.168, -5.431], [4.724, 8.168, -5.431], [4.72, 9.987, -4.759], [1.574, 9.987, -4.759], [-0.005, 1.819, -4.752], [4.717, 4.54, -4.759], [3.141, 1.819, -4.752], [1.571, 4.54, -4.759], [0.005, 7.267, -4.752], [3.15, 7.267, -4.752], [4.718, 9.988, -2.798], [1.573, 9.988, -2.798], [0.0, 1.816, -2.798], [4.718, 4.54, -2.798], [3.145, 1.816, -2.798], [1.573, 4.54, -2.798], [0.0, 7.264, -2.798], [3.145, 7.264, -2.798], [0.0, 0.0, -2.226], [3.145, 0.0, -2.226], [1.573, 2.724, -2.226], [0.0, 5.448, -2.226], [4.718, 2.724, -2.226], [3.145, 5.448, -2.226], [1.573, 8.172, -2.226], [4.718, 8.172, -2.226], [0.0, 0.0, -0.334], [3.145, 0.0, -0.334], [1.573, 2.724, -0.334], [0.0, 5.448, -0.334], [4.718, 2.724, -0.334], [3.145, 5.448, -0.334], [1.573, 8.172, -0.334], [4.718, 8.172, -0.334], [4.718, 9.988, 0.334], [1.573, 9.988, 0.334], [0.0, 1.816, 0.334], [4.718, 4.54, 0.334], [3.145, 1.816, 0.334], [1.573, 4.54, 0.334], [0.0, 7.264, 0.334], [3.145, 7.264, 0.334], [4.718, 9.988, 2.3], [1.573, 9.988, 2.3], [0.0, 1.816, 2.3], [4.718, 4.54, 2.3], [3.145, 1.816, 2.3], [1.573, 4.54, 2.3], [0.0, 7.264, 2.3], [3.145, 7.264, 2.3], [0.0, 0.0, 2.872], [3.145, 0.0, 2.872], [1.573, 2.724, 2.872], [0.0, 5.448, 2.872], [4.718, 2.724, 2.872], [3.145, 5.448, 2.872], [1.573, 8.172, 2.872], [4.718, 8.172, 2.872], [-0.005, 0.004, 4.764], [3.14, 0.004, 4.764], [1.578, 2.731, 4.76], [0.006, 5.451, 4.764], [4.723, 2.731, 4.76], [3.152, 5.451, 4.764], [1.569, 8.18, 4.76], [4.714, 8.18, 4.76], [4.711, 9.993, 5.437], [1.566, 9.993, 5.436], [0.006, 1.823, 5.426], [4.726, 4.544, 5.437], [3.151, 1.823, 5.426], [1.581, 4.544, 5.437], [-0.005, 7.27, 5.425], [3.141, 7.27, 5.425], [3.131, 7.275, 7.376], [3.161, 1.826, 7.378], [6.277, 7.275, 7.376], [0.016, 1.827, 7.378], [4.74, 4.547, 7.4], [1.552, 9.994, 7.4], [4.698, 9.993, 7.4], [1.595, 4.547, 7.4], [0.025, 5.471, 7.968], [3.171, 5.47, 7.968], [3.122, 0.022, 7.967], [6.267, 0.022, 7.967], [4.738, 2.721, 7.971], [1.593, 2.722, 7.971], [1.555, 8.168, 7.972], [4.7, 8.168, 7.972], [4.772, 2.709, 9.861], [1.627, 2.709, 9.861], [4.667, 8.158, 9.862], [1.522, 8.158, 9.862], [0.08, 5.49, 9.859], [3.226, 5.49, 9.859], [3.067, 0.043, 9.858], [6.213, 0.043, 9.858], [4.798, 4.551, 10.487], [1.652, 4.551, 10.487], [1.496, 10.0, 10.486], [4.641, 10.0, 10.486], [3.215, 1.836, 10.614], [0.07, 1.836, 10.614], [3.078, 7.284, 10.613], [6.224, 7.284, 10.613], [5.508, 4.01, 12.639], [2.362, 4.01, 12.639], [0.794, 9.459, 12.64], [3.939, 9.459, 12.64], [3.896, 1.514, 13.063], [2.405, 6.963, 13.062], [0.751, 1.514, 13.063], [5.55, 6.963, 13.062], [3.945, 5.299, 13.926], [0.799, 5.299, 13.926], [5.502, 10.747, 13.927], [2.357, 10.747, 13.927], [5.536, 8.355, 14.779], [2.39, 8.355, 14.779], [3.911, 2.907, 14.78], [0.766, 2.907, 14.78], [3.92, 0.034, 15.809], [0.775, 0.034, 15.809], [5.527, 5.482, 15.808], [2.382, 5.482, 15.808], [3.962, 7.26, 16.399], [0.816, 7.26, 16.399], [5.485, 1.812, 16.4], [2.34, 1.812, 16.4], [3.942, 9.512, 17.408], [0.796, 9.512, 17.408], [5.506, 4.064, 17.407], [2.36, 4.064, 17.407], [3.931, 1.565, 18.316], [0.786, 1.565, 18.316], [5.516, 7.013, 18.316], [2.371, 7.013, 18.316], [3.938, 5.233, 18.942], [0.792, 5.233, 18.942], [5.51, 10.681, 18.942], [2.365, 10.681, 18.942], [3.947, 2.976, 19.937], [0.802, 2.976, 19.937], [5.501, 8.424, 19.937], [2.355, 8.424, 19.937], [3.945, 0.03, 20.857], [0.8, 0.03, 20.857], [5.503, 5.479, 20.857], [2.357, 5.479, 20.857], [3.925, 7.262, 21.471], [0.779, 7.262, 21.471], [5.523, 1.814, 21.471], [2.378, 1.814, 21.471], [3.982, 9.514, 22.481], [0.836, 9.514, 22.481], [5.466, 4.066, 22.481], [2.321, 4.066, 22.481], [3.998, 1.515, 23.371], [0.853, 1.515, 23.371], [5.449, 6.963, 23.371], [2.304, 6.963, 23.371], [3.904, 5.215, 24.006], [0.759, 5.215, 24.006], [5.544, 10.663, 24.007], [2.398, 10.663, 24.007]]}}], "notes_on_the_results": {"notes": ["the search could add or remove atoms at the chemical potentials given, as if from a reservoir, and the interface energy includes what that gained; had the two crystals been their only source, with pure elements left over or the alloy's proportions shifted, the same cells would give 2.20 J/m², or less if those elements reacted in turn"]}, "run_times": ["structure search with the learned potential PET-MAD, 3 runs (160 to 220 atoms): 806 to 967 s each on 16 vCPUs (AMD EPYC).", "r²SCAN relaxation in our DFT code (220 atoms): 541 s on 16 vCPUs (Intel Xeon).", "r²SCAN single point in our DFT code (220 atoms): 1,909 s on 16 vCPUs (Intel Xeon)."]}